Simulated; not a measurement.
{"formula": "Na3Pm2AcS6", "space_group": "C2/m", "property": "effective masses", "method": {"name": "r²SCAN+rVV10 without spin–orbit coupling or phonons, as the bare bands' conductivity masses, averaged over each edge's carriers at 300 K", "program": "Our DFT code and BoltzTraP2 26.3.1", "known_error": "We have no test with 4f electrons in the core, and in our tests against HSE06 with spin–orbit coupling, r²SCAN's mean masses were 8% off for the electrons of 12 semiconductors and 13% off for the holes of nine, which were mostly too light."}, "notes": ["A carrier's mass is the harmonic mean over directions.", "The distance to the next band is the least at one k-point, among the states within 0.1 eV of the edge.", "Spin–orbit coupling on its heavy atoms can change the masses markedly.", "Real 4f levels, which are left out, can lie within the gap, and then take the place of a band edge.", "Coordinates of k are in the reciprocal axes of the conventional cell.", "The remaining notes are on the crystal's structure and ground state.", "Pm is calculated as trivalent, with its 4f electrons held in the core, so their moment and levels are left out. Its PAW file is pslibrary's, regenerated with an added f projector that was set by agreement with VASP.", "The gap in r²SCAN+rVV10 is usually too narrow, but the 4f levels that are left out, above all Pr's and Tb's, can really lie inside a wide gap, and make the real one narrower still.", "The ground state's values with spin–orbit coupling are our DFT code's without it, plus the changes that VASP finds in r²SCAN, since our DFT code can't add it with our PAW files that hold 4f electrons in the core."], "structure": {"cell": {"a": 7.218, "b": 12.507, "c": 7.014, "beta": 110.1}, "sites": [["Na", "2a", 0, 0, 0], ["Na", "4g", 0, 0.3326, 0], ["Pm", "4h", 0, 0.1668, 0.5], ["Ac", "2d", 0, 0.5, 0.5], ["S", "4i", 0.2336, 0, 0.7406], ["S", "8j", 0.2473, 0.1733, 0.262]], "relaxed_in": "r²SCAN+rVV10", "starting_structure": "a calculated one from the Alexandria database"}, "values": {"electron_mass_mₑ": 0.56, "electron_masses_by_direction_mₑ": {"along b": 0.5, "at 10° from the normal to the bc plane": 0.55, "at 10° from c": 0.68}, "electron_density_of_states_mass_mₑ": 1.1, "effective_density_of_conduction_states_at_300_K_per_cm3": 2.7e+19, "conduction_bottom_at": "zone-boundary point k = (0, 1, 0)", "distance_to_the_next_conduction_band_eV": 0.46, "hole_mass_mₑ": 1.5, "hole_masses_by_direction_mₑ": {"normal to the ab plane": 0.81, "along a": 2.8, "along b": 2.9}, "hole_density_of_states_mass_mₑ": 4.3, "effective_density_of_valence_states_at_300_K_per_cm3": 2.2e+20, "valence_top_at": "near k = (0, 0.36, 0)", "distance_to_the_next_valence_band_eV": 0.0}, "ground_state": {"method": "r²SCAN+rVV10", "program": "our DFT code", "energy_above_hull_meV_per_atom": 10, "magnetic_order_without_4f_moments": "none"}, "notes_on_the_results": {"notes": ["The valence band comes within 0.02 eV of its top at a point near k = (0.17, 0.17, −0.04) too."]}, "run_times": {"this_property": ["Our DFT code, r²SCAN+rVV10 single point with band energies, 6 runs (12 atoms, 36 k-points): from 14 s (bands at 55 k-points) to 42 s (bands at 320 k-points) on 16 vCPUs (Intel Xeon), summing to 2.9 min.", "Our DFT code, r²SCAN+rVV10 single point with band energies (12 atoms, 36 k-points, bands at 1 k-point): 39 s on 4 vCPUs (Intel Xeon).", "BoltzTraP2, band interpolation and Boltzmann transport (12 atoms, 8 bands, 629 irreducible k-points): 23 s on 4 vCPUs (AMD EPYC).", "Together these used 50 vCPU-minutes."]}}